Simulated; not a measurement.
{"formula": "YMg2Au8", "space_group": "C2/m", "property": "relaxed structure and formation energy", "method": {"name": "r²SCAN", "program": "dft", "known_error": "On alloys and other crystals with few anions or none in our tests, it missed measured formation enthalpies by 0.05 eV per atom and volumes by 1.5% on average. Its competing phases and elements may have used any of our builds. Put on one zero, their energies agreed within 0.13 meV per atom in nine of ten, but about one magnetic run in fifty ended in another state."}, "notes": ["A learned potential took the relaxation's first steps, and DFT finished it. No distortion of lower symmetry was looked for, except any that an order of spins or orbitals brings, so the crystal may be unstable against one.", "The values with spin–orbit coupling rest on a further run, with no atom moved. All the others leave it out.", "The hull is built from a list of measured and predicted phases of these elements, in the same method. Most of those were relaxed by a learned potential and then loosely by DFT, which in a few left the potential's cell as it was.", "In our tests the cohesive energies of 22 transition metals missed by 0.4 eV per atom on average, and a compound carries its elements' errors in proportion.", "The states at the Fermi level are averaged over about 0.1 eV.", "A label such as Au1 counts that element's sites, in the structure's order.", "The formation energy is relative to hcp Y (ferromagnetic in r²SCAN, unlike the real metal; the moments lower that metal by about 40 meV per Y atom), hcp Mg and fcc Au.", "Our list of phases has no other structure of this formula, so none was compared."], "structure": {"cell": {"a": 14.993, "b": 4.147, "c": 6.729, "beta": 106.31}, "sites": [["Y", "2a", 0, 0, 0], ["Mg", "4i", 0.277, 0, 0.3424], ["Au", "4i", 0.1056, 0, 0.4613], ["Au", "4i", 0.1819, 0, 0.9091], ["Au", "4i", 0.3561, 0, 0.7974], ["Au", "4i", 0.4565, 0, 0.2811]], "relaxed_in": "r²SCAN", "before_relaxation": {"source": "a calculated one from the Alexandria database", "space_group": "C2/m", "cell": {"a": 15.121, "b": 4.212, "c": 6.76, "beta": 106.42}, "sites": [["Y", "2a", 0, 0, 0], ["Mg", "4i", 0.2773, 0, 0.3436], ["Au", "4i", 0.1048, 0, 0.4613], ["Au", "4i", 0.1821, 0, 0.9093], ["Au", "4i", 0.3558, 0, 0.7977], ["Au", "4i", 0.4571, 0, 0.2792]]}}, "values": {"formation_energy_eV_per_atom": -0.525, "energy_above_hull_meV_per_atom": 29, "cohesive_energy_eV_per_atom": 3.7, "band_gap_eV": 0.0, "states_at_fermi_level_per_eV_per_atom": 0.26, "unenhanced_sommerfeld_coefficient_mJ_per_K2_per_mol_of_atoms": 0.6, "density_g_per_cm3": 14.17, "volume_Å3_per_atom": 18.25, "magnetic_order": "none", "formation_energy_with_spin_orbit_eV_per_atom": -0.531, "band_gap_with_spin_orbit_eV": 0.0, "states_at_fermi_level_with_spin_orbit_per_eV_per_atom": 0.26, "dimensions_of_bonding": 3, "is_polar": false, "nearest_neighbours_Å": {"Mg–Au": 2.8, "Y–Au": 2.96}, "neighbours": {"Y": "12 Au at 2.96 to 3.06 Å [cuboctahedron]", "Mg": "10 Au at 2.80 to 2.96 Å and 2 Mg at 3.23 Å [cuboctahedron]", "Au1": "3 Mg (2 at 2.80 and 1 at 2.90 Å), 8 Au at 2.87 to 3.35 Å and 1 Y at 3.06 Å", "Au2": "3 Mg (2 at 2.85 and 1 at 2.86 Å), 8 Au at 2.91 to 3.03 Å and 1 Y at 2.96 Å [cuboctahedron]", "Au3": "3 Mg (2 at 2.85 and 1 at 2.96 Å), 7 Au at 2.87 to 3.18 Å and 2 Y at 3.03 Å [cuboctahedron]", "Au4": "1 Mg at 2.83 Å, 9 Au at 2.87 to 3.18 Å and 2 Y at 3.00 Å [cuboctahedron]"}, "lowest_mixture_of_other_formulas": [{"formula": "MgAu3", "space_group": "Cmcm", "share_of_atoms": 0.485, "formation_energy_eV_per_atom": -0.408, "structure_is_from": "the Materials Project"}, {"formula": "YAu3", "space_group": "Pmmn", "share_of_atoms": 0.364, "formation_energy_eV_per_atom": -0.759, "structure_is_from": "the Materials Project"}, {"formula": "Mg2Au3", "space_group": "I4/mmm", "share_of_atoms": 0.151, "formation_energy_eV_per_atom": -0.533, "structure_is_from": "Alexandria"}], "energy_above_that_mixture_meV_per_atom": 29}, "notes_on_the_results": {"notes": ["No lower state came from starting with parallel spins."]}, "run_times": {"relaxation_and_ground_state": ["The learned potential PET-MAD, first guess at the structure, which DFT may not use (11 atoms): 14 s on 4 vCPUs (AMD EPYC).", "r²SCAN single point, 2 runs (11 atoms): 14 s (200 k-points, light settings) and 18 s (48 k-points, spin-polarised) on 4 vCPUs (AMD EPYC).", "r²SCAN single point, 3 runs (11 atoms): from 11 s (200 k-points, spin-polarised, light settings) to 13 s (450 k-points) on 16 vCPUs (AMD EPYC), summing to 35 s.", "r²SCAN relaxation (11 atoms, 200 k-points, 5 steps): 15 s on 16 vCPUs (AMD EPYC).", "r²SCAN single point with band energies (11 atoms, 225 k-points, bands at 314 k-points): 21 s on 16 vCPUs (AMD EPYC).", "r²SCAN single point with density of states (11 atoms, 135 k-points, 1,080-point k-mesh for the density of states): 12 s on 16 vCPUs (AMD EPYC).", "r²SCAN+SOC single point with density of states (11 atoms, 135 k-points, 1,080-point k-mesh for the density of states): 48 s on 16 vCPUs (AMD EPYC).", "Together these used 38 vCPU-minutes."]}}